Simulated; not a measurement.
{"formula": "GdTe2", "space_group": "P4/nmm", "property": "surface energy and work function", "of": {"face": "(0 0 1)", "termination": "Te, with Gd at 0.88 Å beneath it as cut"}, "method": {"name": "r²SCAN+rVV10 on a slab", "program": "dft", "known_error": "In our r²SCAN tests on four faces of Fe and Ni, work functions were 0.25 to 1.0 eV too low, and Fe's mean surface energy matched measurement; other magnets' are untested."}, "notes": ["The slab was started in the crystal's magnetic order, and no other was tried at the face.", "The surface stress is rough: in our test on one face of a metal, it went from 0.8 to 1.9 N/m with the mesh and the thickness.", "The moments are sizes, for each element's outermost atoms, however deep those lie. Each is within a sphere whose radius is about 0.4 of its atom's shortest bond, so a change in that bond at the face changes the value by that alone.", "The cut breaks 10.2 Gd–Te (3.20 Å) bonds per nm², for the two new faces together.", "The values leave out spin–orbit coupling."], "caution": "The crystal's structure or ground state is in some doubt; see the notes after the results.", "values": {"surface_energy_J_per_m2": 0.57, "work_function_eV": 4.94, "tensile_surface_stress_averaged_over_directions_N_per_m": 2.0, "outer_atoms_move_out_from_slab_middle_A": {"Te": 0.08}, "moment_within_spheres_of_topmost_atoms_μB": {"Gd": 7.06}, "their_moment_within_spheres_in_the_crystal_μB": {"Gd": 7.05}}, "structure": {"origin_choice": 2, "cell": {"a": 4.439, "c": 8.918}, "sites": [["Gd", "2c", 0.25, 0.25, 0.2715], ["Te", "2a", 0.75, 0.25, 0], ["Te", "2c", 0.25, 0.25, 0.6299]], "relaxed_in": "r²SCAN+rVV10", "starting_structure": "a calculated one from the Materials Project", "slab": {"atoms": 24, "thickness_A": 17.8, "surface_cell": {"a": 4.44, "b": 8.88, "gamma": 90.0}}}, "ground_state": {"method": "r²SCAN+rVV10", "program": "dft", "energy_above_hull_meV_per_atom": 6, "magnetic_order": "antiferromagnetic", "kind_of_order_is_decided_in_this_method": false}, "notes_on_the_results": {"notes": ["The slab is bare and stoichiometric. A learned potential (PET-OMat, with Tb for Gd) chose its cut and starting positions, from which r²SCAN+rVV10 relaxed it, with its middle held. A reconstruction may have been missed, and no other thickness was tried.", "The remaining notes are on the crystal's structure and ground state.", "The magnetic order is undecided, since the lowest states are too close to rank with confidence.", "r²SCAN+rVV10 can choose the wrong magnetic order in a metal."]}, "run_times": {"this_property": ["The learned potential PET-OMat, first guess at the structure, which DFT may not use (12 atoms): 9 s on 4 vCPUs (AMD EPYC).", "The learned potential PET-OMat, screening and relaxations of candidate slabs, 3 runs (at most 96 atoms): from 31 s (1 face) to 3.0 min (12 faces) on 16 vCPUs (AMD EPYC), summing to 4.3 min.", "r²SCAN+rVV10 relaxation in a fixed cell, 4 runs (spin-polarised, cell with vacuum): from 56 s (24 atoms, 45 k-points, 5 steps) to 7.4 min (48 atoms, 20 k-points, 6 steps) on 16 vCPUs (AMD EPYC), summing to 14 min.", "r²SCAN+rVV10 single point, 8 runs (spin-polarised): from 62 s (12 atoms, 728 k-points) to 8.1 min (48 atoms, 42 k-points, cell with vacuum) on 16 vCPUs, summing to 22 min.", "r²SCAN+rVV10 single point with band energies (48 atoms, 42 k-points, bands at 17 k-points, spin-polarised, cell with vacuum): 8.8 min on 16 vCPUs (AMD EPYC).", "Together these used 13 vCPU-hours.", "These runs were for 4 cuts of its faces together."]}}